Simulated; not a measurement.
{"formula": "CdZnS2", "space_group": "P3m1", "property": "band gap under pressure", "method": {"name": "r²SCAN, from cells of slightly less and more volume with the shape and atoms relaxed, at 0 K", "program": "dft", "known_error": "In our tests of r²SCAN on nine mostly stiff crystals without moments, the gap's dE/d ln V was on average 1.0 eV from the measured one and its dE/dP 7 meV per GPa, though a soft crystal's error per GPa can be many times that."}, "notes": ["The remaining notes are on the crystal's structure and ground state.", "The gap in r²SCAN is typically 20 to 30% too narrow, by our tests."], "values": {"gap_slope_with_pressure_meV_per_GPa": 36.6, "gap_slope_with_log_volume_eV": -2.42, "least_direct_gap_slope_with_log_volume_eV": -2.42, "hydrostatic_bulk_modulus_GPa": 66.2}, "measured": ["Measured on Cd0.5Zn0.5S (alloy): pressure slope of the gap 53 meV/GPa."], "structure": {"cell": {"a": 3.965, "c": 6.576}, "sites": [["Cd", "1a", 0, 0, 0], ["Zn", "1b", "1/3", "2/3", 0.4932], ["S", "1a", 0, 0, 0.3852], ["S", "1b", "1/3", "2/3", 0.8468]], "relaxed_in": "r²SCAN", "starting_structure": "a calculated one from the Materials Project"}, "ground_state": {"method": "r²SCAN", "program": "dft", "energy_above_hull_meV_per_atom": 36, "band_gap_eV": 1.88, "magnetic_order": "none"}, "notes_on_the_results": {"notes": ["With 2% less and more volume (steps of 0.02 in ln V), and the shape and atoms relaxed, the pressure changes by +1.38 and −1.27 GPa, which is a bulk modulus of 66.2 GPa. Each 1% of volume changes a by 0.37% and c by 0.25%.", "The r²SCAN gap changes by +48 meV when squeezed and by −48 meV when stretched, so dE/d ln V is −2.42 eV and dE/dP is 36.6 meV per GPa.", "The gap stays direct, so the least direct gap has nearly the same slope.", "The remaining notes are on the crystal's structure and ground state.", "Another structure of this formula, one built by analogy in space group I-42d, lies 28 meV per atom below the crystal."]}, "run_times": {"this_property": ["r²SCAN relaxation in a fixed cell, 5 runs (4 atoms, 450 k-points): from 8 s (1 step) to 15 s (3 steps) on 4 vCPUs (AMD EPYC), summing to 53 s.", "r²SCAN single point with band energies, 3 runs (4 atoms, 144 k-points, bands at 51 k-points): 6 to 8 s each on 4 vCPUs (AMD EPYC), summing to 21 s.", "Together these used 4.9 vCPU-minutes."]}}